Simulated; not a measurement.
{"formula": "LaMg2Sb2", "space_group": "P-3m1", "property": "plasma frequency and Fermi velocity", "method": {"name": "r²SCAN+rVV10", "program": "The DFT code and BoltzTraP2 26.3.1", "known_error": "In our tests on 28 metals, its plasma frequencies missed the measured ones by 13% in the median and were mostly too high, most of all in the magnets Fe and FeSn, at 1.7 and 2.6 times the measured."}, "notes": ["BoltzTraP2 interpolated the bands from 415 irreducible k-points. The sums over the Fermi surface are at 300 K, without spin–orbit coupling. The plasma frequency is Drude's, unscreened. All electrons are taken to have one mean free path λ, which isn't calculated. Correlations that make electrons heavier are left out."], "structure": {"cell": {"a": 4.672, "c": 7.61}, "sites": [["La", "1a", 0, 0, 0], ["Mg", "2d", "1/3", "2/3", 0.3644], ["Sb", "2d", "1/3", "2/3", 0.7455]], "relaxed_in": "r²SCAN+rVV10", "starting_structure": "a calculated one from the Alexandria database"}, "values": {"plasma_frequency_eV": 3.29, "rms_fermi_velocity_1e5_m_per_s": 5.58, "resistivity_times_mean_free_path_1e-16_ohm_m2": 26.0, "lowest_plasma_frequency_eV": 1.04, "highest_plasma_frequency_eV": 3.96, "resistivity_times_mean_free_path_along_best_axis_1e-16_ohm_m2": 17.9, "resistivity_times_mean_free_path_along_worst_axis_1e-16_ohm_m2": 247}, "ground_state": {"method": "r²SCAN+rVV10", "program": "dft", "energy_above_hull_meV_per_atom": 0, "magnetic_order": "none"}, "notes_on_the_results": {"notes": ["The plasma frequency is 3.96 eV in the ab plane and 1.04 along c, with a root mean square of 3.29. On their own k-mesh, these sums have 0.38 states per eV and atom at the Fermi level.", "The resistivity times λ is 17.9 × 10⁻¹⁶ Ω m² in the ab plane and 247 along c, with a harmonic mean of 26.0."]}, "run_times": {"this_property": ["r²SCAN+rVV10 single point with band energies (5 atoms, 375 k-points, bands at 72 k-points): 13 s on 4 vCPUs (AMD EPYC).", "r²SCAN+rVV10 single point with band energies, 4 runs (5 atoms, 375 k-points): from 6 s (bands at 173 k-points) to 11 s (bands at 415 k-points) on 16 vCPUs (AMD EPYC), summing to 30 s.", "BoltzTraP2, band interpolation and Boltzmann transport, 3 runs (5 atoms, 3 bands): from 2 s (72 irreducible k-points) to 4 s (415 irreducible k-points) on 4 vCPUs (AMD EPYC), summing to 9 s.", "Together these used 9.5 vCPU-minutes."]}}